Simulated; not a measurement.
{"formula": "NaTaN2", "space_group": "R-3m", "property": "infrared spectrum", "method": {"name": "r²SCAN, from the harmonic vibrations at Γ and the Born charges", "program": "dft", "known_error": "In our tests of r²SCAN on 200 measured infrared and Raman lines of 41 crystals, half of the frequencies were within 1.6% and nine in ten within 7%, soft ones worst, but no intensity was compared with a measurement."}, "notes": ["By symmetry, the optical modes are A1g + Eg, seen in Raman spectra alone; and 2A2u + 2Eu, seen in infrared spectra alone.", "Only a few kinds of bond are examined in naming a mode's motion, so it may also stretch others.", "The lines are at their harmonic, transverse frequencies, and a negative one is imaginary. Stability away from Γ wasn't calculated. Intensities are areas, averaged over directions and for a mole of the formula as it's written. A relative one has the largest as 100, and is null where symmetry forbids the line. Brackets give the direction of the field that is absorbed. Only the main shares of the kinetic energy are given.", "The values leave out spin–orbit coupling.", "The remaining notes are on the crystal's structure and ground state.", "The gap in r²SCAN is typically 20 to 30% too narrow, by our tests."], "caution": "Some of these results are doubtful; see the notes after them.", "structure": {"cell": {"a": 3.121, "c": 16.905}, "sites": [["Na", "3a", 0, 0, 0], ["Ta", "3b", 0, 0, 0.5], ["N", "6c", 0, 0, 0.231]], "relaxed_in": "r²SCAN", "starting_structure": "a calculated one from the Materials Project"}, "values": {"infrared_active_lines": 4, "strongest_line_cm-1": null, "as_calculated_for_the_unstable_structure": {"strongest_line_cm-1": null, "its_intensity_km_per_mol": null, "total_intensity_km_per_mol": 7983, "highest_polar_longitudinal_frequency_cm-1": 646, "lines": [{"frequency_cm-1": -56, "symmetry": "Eu (⊥ c)", "relative_intensity": 100, "raman_active": false, "kinetic_energy": "N 54%, Na 24%, Ta 22%", "motion": "stretches Ta–N"}, {"frequency_cm-1": 196, "symmetry": "Eu (⊥ c)", "relative_intensity": 56, "raman_active": false, "kinetic_energy": "Na 66%, N 33%"}, {"frequency_cm-1": 273, "symmetry": "A2u (∥ c)", "relative_intensity": 4, "raman_active": false, "kinetic_energy": "Na 89%"}, {"frequency_cm-1": 495, "symmetry": "A2u (∥ c)", "relative_intensity": 10, "raman_active": false, "kinetic_energy": "N 83%, Ta 16%", "motion": "stretches Ta–N"}, {"frequency_cm-1": 552, "symmetry": "Eg", "relative_intensity": null, "raman_active": true, "kinetic_energy": "N 100%", "motion": "stretches Ta–N"}, {"frequency_cm-1": 679, "symmetry": "A1g", "relative_intensity": null, "raman_active": true, "kinetic_energy": "N 100%"}]}}, "ground_state": {"method": "r²SCAN", "program": "dft", "energy_above_hull_meV_per_atom": 0, "magnetic_order": "none"}, "notes_on_the_results": {"notes": ["The mode at 56i cm⁻¹ would give the strongest line if its frequency were real. No line or strength counts as a value, since the structure is unstable.", "The Born charges, as means over directions and each element's atoms, are 1.15 for Na, 6.53 for Ta and −3.84 for N. A line's dipole needn't follow from the mean Born charges, since their principal values run from 0.91 to 1.63 for Na, from 2.15 to 8.73 for Ta and from −4.82 to −1.89 for N.", "An imaginary frequency means that in r²SCAN the crystal would distort along that vibration. Moving the atoms along the vibration at 56i cm⁻¹ would lower the space group to Cm or C2, or further, depending on how its components are combined.", "The remaining notes are on the crystal's structure and ground state.", "Learned potentials relaxed some other structures of this formula and put them higher, and DFT didn't calculate them, so one may still be lower."]}, "run_times": {"this_property": ["r²SCAN DFPT Γ-point phonons, permittivity and Born charges with their ground state (4 atoms, 432 k-points, 1,372-point k-mesh for the density and further k-points of its own for the field's response): 38 s on 4 vCPUs (Intel Xeon 6975P-C)."]}}